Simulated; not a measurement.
{"formula": "C7H5Cl3O", "space_group": "P2_1/c", "property": "refractive index and optical absorption", "method": {"name": "r²SCAN+rVV10 by independent particles, moved to HSE06's gap, without excitons, local fields, phonons or spin–orbit coupling", "program": "dft", "known_error": "In our tests on three crystals of molecules or rare-gas atoms the refractive index was 6 to 9% too high, partly because their relaxed cells are denser than the measured ones."}, "notes": ["Local fields, which are strong in a molecule or a molecular ion, would lower the index most along its bonds, and can halve the birefringence, though they hardly changed a carbonate's.", "The onsets rest on HSE06's gap, which is too narrow in such crystals, and leave out excitons, which lower a real edge and so take back much of that error, or reverse it. In our two tests, that gap lay 0.3 and 0.4 eV above the measured edge of absorption.", "Coordinates of k are in the reciprocal axes of the conventional cell.", "The remaining notes are on the crystal's structure and ground state.", "In a crystal of molecules, the gap in r²SCAN+rVV10 was typically 35 to 45% narrower than by G₀W₀ in our tests."], "structure": {"cell": {"a": 14.618, "b": 3.904, "c": 16.012, "beta": 119.75}, "sites": [["C", "4e", 0.0266, 0.193, 0.1129], ["C", "4e", 0.2099, 0.091, 0.1944], ["C", "4e", 0.2518, 0.0245, 0.2926], ["C", "4e", 0.2745, 0.2375, 0.6665], ["C", "4e", 0.3532, 0.1209, 0.3607], ["C", "4e", 0.3764, 0.1381, 0.7328], ["C", "4e", 0.4141, 0.2109, 0.8292], ["H", "4e", 0.0274, 0.2351, 0.1807], ["H", "4e", 0.0445, 0.5573, 0.4379], ["H", "4e", 0.0319, 0.0619, 0.583], ["H", "4e", 0.3835, 0.0642, 0.436], ["H", "4e", 0.4242, 0.004, 0.7091], ["O", "4e", 0.1135, 0.5235, 0.6281], ["Cl", "4e", 0.1741, 0.684, 0.83], ["Cl", "4e", 0.2262, 0.145, 0.5466], ["Cl", "4e", 0.4585, 0.5864, 0.5879]], "relaxed_in": "r²SCAN+rVV10", "starting_structure": "a measured one from the Crystallography Open Database"}, "values": {"refractive_index_at_long_wavelengths": 1.79, "electronic_permittivity": 3.2, "refractive_index_at_589_nm": 1.83, "refractive_index_at_589_nm_by_polarisation": {"along b": 1.65, "at 22° from a": 1.87, "at 52° from c": 1.96}, "birefringence_at_long_wavelengths": 0.274, "birefringence_at_589_nm": 0.306, "abbe_number": 25, "onset_of_direct_absorption_at_1_per_μm_eV": 4.95, "onset_above_band_gap_eV": 0.0, "onset_of_direct_absorption_at_10_per_μm_eV": 5.01, "direct_absorption_at_589_nm_per_μm": 0, "efficiency_of_an_ideal_solar_cell_0.5_μm_thick_by_direct_absorption_percent": 0.0}, "ground_state": {"method": "r²SCAN+rVV10", "program": "dft", "energy_above_hull_meV_per_atom": 279, "magnetic_order": "none"}, "notes_on_the_results": {"notes": ["Every transition is moved up by 0.80 eV, which makes the least direct gap 4.95 eV, as in HSE06. That is also its band gap.", "The transition across r²SCAN+rVV10's least direct gap, at a point near k = (0.42, 0, −0.55), is weak: its Kane energy 2|p|²/m is 0.30 eV, as a mean over polarisations. Several states lie at each end, and the Kane energy is summed over those at one end. The first transition at that point whose mean Kane energy is 1 eV or more lies 0.08 eV higher. But absorption is strong just above that gap, so the transition across the least direct gap doesn't describe the edge.", "The polarisations' onsets lie close together: their spread, from where one reaches 1 per μm to where all do, is 0.03 eV.", "Up to 12 eV, the mean ε₂, smoothed by 0.1 eV, has peaks of 7.7 at 5.5 eV, 1.1 at 6.8 eV, 2.8 at 10.3 eV and 4.4 at 11.3 eV."]}, "run_times": {"this_property": ["HSE06 single point with band energies (64 atoms, 15 k-points, bands at 11 k-points): 73 s on 32 vCPUs (Intel Xeon).", "r²SCAN+rVV10 single point with independent-particle optics (64 atoms, 24 k-points, 12-point k-mesh for the optics, 296 bands, k·p interpolation between the k-points): 47 s on 16 vCPUs (AMD EPYC).", "r²SCAN+rVV10 single point with independent-particle optics (64 atoms, 24 k-points, 1 k-point for the optics, 104 empty bands): 34 s on 16 vCPUs (AMD EPYC).", "Together these used 61 vCPU-minutes."]}}